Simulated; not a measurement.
{"formula": "V2Co", "space_group": "P4_2/mnm", "property": "altermagnetism and spin splitting", "method": {"name": "r²SCAN", "program": "The DFT code and BoltzTraP2 26.3.1", "known_error": "Its classing of a given order agreed with a second analysis for all 137 antiferromagnets in our tests, and r²SCAN overstated the largest splitting by 40% in the one metal that we set against photoemission (Yang et al., arXiv:2405.12575)."}, "notes": ["The remaining notes are on the crystal's structure and ground state.", "r²SCAN puts the magnetic metals Cr, Fe and Co too low in energy beside many of their compounds, so one that has been made can seem unstable, most of all where that element is among its competing phases."], "caution": "Some of these results are doubtful; see the notes after them.", "structure": {"cell": {"a": 8.887, "c": 4.58}, "sites": [["V", "4f", 0.393, 0.393, 0], ["V", "8i", 0.1262, 0.4641, 0], ["V", "8j", 0.1796, 0.1796, 0.2522], ["Co", "2a", 0, 0, 0], ["Co", "8i", 0.0685, 0.7429, 0]], "relaxed_in": "r²SCAN", "starting_structure": "a calculated one from the Open Quantum Materials Database"}, "values": {"is_altermagnet": true, "largest_spin_moment_within_a_sphere_μB": 0.88, "wave_type": "d", "mean_splitting_in_the_top_1_eV_of_filled_states_eV": 0.021, "mean_splitting_in_the_bottom_1_eV_of_empty_states_eV": 0.019, "largest_splitting_in_those_filled_states_eV": 0.157, "largest_spin_polarisation_of_a_current_percent": null, "is_clearly_below_other_sorts_of_order": false, "best_other_order_less_best_altermagnet_meV_per_magnetic_atom": 1.9}, "ground_state": {"method": "r²SCAN", "program": "dft", "energy_above_hull_meV_per_atom": 27, "magnetic_order": "antiferromagnetic"}, "notes_on_the_results": {"notes": ["In the calculated order, spins are parallel out to 2.37 Å, and opposed in all of the Co2–Co2 pairs at 3.91 Å and in none at 4.09 Å. An element's sites are numbered as they come in the structure. The real crystal's pattern can be another.", "It is an altermagnet, of d-wave type. No translation or inversion takes one spin's atoms to the other's, but a fourfold screw rotation does. So the two spins' bands are split, with a sign that changes across two surfaces through Γ. Of the orders that were searched, the best that isn't an altermagnet lies within 4 meV per Co of it, which is too close to rank. That compares the best order of each sort on the structure and k-points of the search's rougher runs, and so leaves out what each gains by relaxing. An order that alternates from cell to cell is no altermagnet. For each of the 5 distinct ways to double the cell, the one that is most like this order was also run, with no atom moved from this order's own relaxed structure. The lowest of those, which alternates across the (001) planes, lies within 4 meV per Co of it, which is too close to rank. The energy that is given for the best other order counts the lowest of the doubled cells too.", "The splittings leave out spin–orbit coupling, and are between each band and the same band of the other spin at its k-point. A mean splitting is over a mesh of 251 k-points that is skewed to keep off the planes where symmetry allows no splitting. The largest splitting found in the top 1 eV of the filled states is 0.16 eV, between −0.84 and −0.69 eV from the Fermi level, at a point near k = (0.17, 0.17, 0). Bands are paired in order of energy, which understates a splitting where they cross. By BoltzTraP2, at 300 K and with one relaxation time for both spins, a current is polarised by 0% at most, which is less than the k-mesh resolves. Here k is in the reciprocal axes of the conventional cell.", "The remaining notes are on the crystal's structure and ground state.", "DFT often gives a metal weak moments that the real one lacks, so this one's may not be real."]}, "run_times": {"this_property": ["r²SCAN single point with band energies (30 atoms, 252 k-points, bands at 125 k-points, spin-polarised): 68 s on 16 vCPUs (AMD EPYC).", "BoltzTraP2, band interpolation and Boltzmann transport for one spin (30 atoms, 26 bands, 113 irreducible k-points): 2 s on 16 vCPUs (Intel Xeon).", "r²SCAN single point, 6 runs (spin-polarised): from 31 s (30 atoms, 128 k-points) to 2.4 min (60 atoms, 4×4×4 k-mesh) on 16 vCPUs, summing to 7.9 min.", "Together these used 2.4 vCPU-hours."]}}